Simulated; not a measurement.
{"formula": "Cu", "space_group": "Fm-3m", "property": "relaxed structure and formation energy", "method": {"name": "r²SCAN", "program": "dft", "known_error": "On elements in our tests, it missed measured volumes by 1.5% on average."}, "notes": ["A learned potential took the relaxation's first steps, and DFT finished it. No distortion of lower symmetry was looked for, except any that an order of spins or orbitals brings, so the crystal may be unstable against one.", "The hull is built from a list of measured and predicted phases of these elements, in the same method. Most of those were relaxed by a learned potential and then loosely by DFT, which in a few left the potential's cell as it was.", "In our tests the cohesive energies of 22 transition metals missed by 0.4 eV per atom on average, and a compound carries its elements' errors in proportion.", "The states at the Fermi level are averaged over about 0.1 eV.", "The formation energy is relative to fcc Cu."], "structure": {"cell": {"a": 3.577}, "sites": [["Cu", "4a", 0, 0, 0]], "relaxed_in": "r²SCAN", "before_relaxation": {"source": "a measured one from the Crystallography Open Database", "space_group": "Fm-3m", "cell": {"a": 3.613}, "sites": [["Cu", "4a", 0, 0, 0]]}}, "values": {"formation_energy_eV_per_atom": 0.0, "energy_above_hull_meV_per_atom": 0, "cohesive_energy_eV_per_atom": 3.89, "band_gap_eV": 0.0, "states_at_fermi_level_per_eV_per_atom": 0.28, "unenhanced_sommerfeld_coefficient_mJ_per_K2_per_mol_of_atoms": 0.67, "density_g_per_cm3": 9.22, "volume_Å3_per_atom": 11.44, "magnetic_order": "none", "dimensions_of_bonding": 3, "is_polar": false, "nearest_neighbours_Å": {"Cu–Cu": 2.53}, "neighbours": {"Cu": "12 Cu at 2.53 Å [cuboctahedron]"}}, "measured": ["Measured at 293 K: a = 3.613 Å (Suh et al., Journal of Materials Science, 1988; COD 9013014). The relaxed volume is 3.0% smaller.", "The measured cohesive energy is 3.51 eV per atom, with the zero-point energy taken out (quoted by Jana and Śmiga, arXiv:2611.38481, 2026).", "The measured positron lifetime in the perfect crystal is 112 ps (quoted by Zhang et al., arXiv:1505.00340, 2015).", "The measured positron lifetime in a vacancy of Cu is 180 ± 5 ps (assessed by Kuriplach and Barbiellini, arXiv:1308.5808, 2013).", "The measured bulk modulus is 137.1 GPa, at 300 K (quoted by Chang and Himmel, UCRL-16697, 1966).", "The measured isotropic shear modulus is 47.3 GPa, as a Voigt–Reuss–Hill average, from single-crystal elastic constants (assessed by Chen and Sundman, Acta Materialia, 2001).", "The measured isotropic Young's modulus is 123.5 GPa, at room temperature (quoted by Aryal et al., arXiv:2507.18933, 2025).", "The measured isotropic Poisson's ratio is 0.346, as a Voigt–Reuss–Hill average, from single-crystal elastic constants (assessed by Chen and Sundman, Acta Materialia, 2001).", "The measured longitudinal speed of sound is 4.76 km/s (quoted by Marsh, LASL Shock Hugoniot Data, 1980).", "The measured transverse speed of sound is 2.33 km/s (quoted by Marsh, LASL Shock Hugoniot Data, 1980).", "The measured Debye temperature is 343 K, in the low-temperature limit (quoted by Chen and Sundman, Acta Materialia, 2001).", "The measured melting point is 1356 K, on the 1948 temperature scale (assessed by Stimson, Journal of Research of the National Bureau of Standards A: Physics and Chemistry, 1961).", "The measured heat capacity is 24.45 J/(K·mol of atoms), at 300 K, from several sets of measurements (assessed by White and Collocott, Journal of Physical and Chemical Reference Data, 1984).", "The measured standard entropy is 33.2 J/(K·mol of atoms), at 298 K (quoted by the CRC Handbook of Chemistry and Physics, 2000).", "The measured linear thermal expansion is 16.7 × 10⁻⁶/K, at 293 K, from a compilation of the literature (assessed by Corruccini and Gniewek, NBS Monograph 29, 1961).", "The measured Grüneisen parameter is 2.02, at room temperature, from the thermodynamic definition (quoted by Graf et al., arXiv:cond-mat/0307750, 2003).", "The measured resistivity is 1.71 μΩ cm, at 300 K (quoted by De Clercq et al., arXiv:1711.00796, 2017).", "The measured plasma energy is 8.8 eV, by fitting optical data (quoted by Prandini et al., arXiv:1906.06942, 2019).", "The measured Sommerfeld coefficient is 0.694 mJ/K² per mole of formula units, by heat capacity, on a standard sample (Kudo et al., arXiv:1705.08054, 2017).", "The measured work function is 4.65 eV (quoted by Aryal et al., arXiv:2507.18933, 2025).", "The measured work function is 4.73 eV, on the (100) face, on a single crystal (quoted by Tran et al., arXiv:1902.07811, 2019).", "The measured work function is 4.48 eV, on the (110) face, by Fowler's photoelectric method, on a single crystal (Gartland et al., Physical Review Letters, 1972).", "The measured work function is 4.94 eV, on the (111) face, by Fowler's photoelectric method, on a single crystal (Gartland et al., Physical Review Letters, 1972).", "The measured work function is 4.53 eV, on the (112) face, by Fowler's photoelectric method, on a single crystal (Gartland et al., Physical Review Letters, 1972).", "The measured formation enthalpy of a vacancy is 1.26 eV, by positron annihilation (quoted by Nandi and Valsakumar, arXiv:1109.3028, 2011).", "The measured elastic constants are C₁₁ = 169.1 GPa and C₄₄ = 75.4 GPa, at room temperature, by averaging published measurements, on single crystals (assessed by Ledbetter and Naimon, Journal of Physical and Chemical Reference Data, 1974).", "The measured elastic constant C₁₂ is 121.4 GPa, at room temperature, on a single crystal (quoted by Yousefpour and Bhattacharya, arXiv:2612.09144, 2026).", "Zero-point motion, which a calculated cohesive energy leaves out, lowers the real one.", "Measured: Sommerfeld coefficient 0.688 mJ/(K²·mol of atoms) (low-temperature calorimetry).", "Measured: Sommerfeld coefficient 0.67 mJ/(K²·mol of atoms) (low-temperature specific heat).", "Measured: Sommerfeld coefficient 0.695 mJ/(K²·mol of atoms) (critically evaluated literature value).", "Measured: cohesive energy 3.52 eV per atom (sublimation energy).", "Measured: cohesive energy 3.49 eV per atom (bulk).", "Measured: cohesive energy 3.5 eV per atom (0 K).", "Measured: density 8.96 g/cm³ (fc cubic, 293 K).", "Measured: density 8.93 g/cm³ (cubic, 298 K).", "Measured: density 8900 kg/m³ (300 K).", "Measured: volume 11.81 Å³/atom (diffraction).", "Measured: volume 11.49 Å³/atom (180 K, diffraction)."], "notes_on_the_results": {"notes": ["Learned potentials relaxed some other structures of this formula and put them higher, and DFT didn't calculate them, so one may still be lower. The nearest are in space groups P6_3/mmc and P2/m, and are estimated to lie about 5 and 2335 meV per atom higher.", "The relaxed crystal is itself among the listed phases, one from the Materials Project, and the Materials Project or the COD lists a sample in its space group.", "No lower state came from starting with parallel spins."]}, "run_times": {"relaxation_and_ground_state": ["r²SCAN single point, 3 runs (1 atom): from 1 s (9×9×9 k-mesh, spin-polarised) to 3 s (17×17×17 k-mesh, spin-polarised, light settings) on 4 vCPUs (Intel Xeon), summing to 5 s.", "r²SCAN relaxation, 2 runs (1 atom): 4 s (20×20×20 k-mesh, 4 steps) and 4 s (26×26×26 k-mesh, 2 steps) on 4 vCPUs (Intel Xeon).", "r²SCAN single point with band energies (1 atom, 16×16×16 k-mesh, bands at 515 k-points): 2 s on 4 vCPUs (Intel Xeon).", "Together these used 60 vCPU-seconds."]}}